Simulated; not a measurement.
{"material": "an amorphous solid of 48.8% N, 51.2% Si by atoms, at 3.1 g/cm³", "nominal_atomic_percent": {"N": 48.8, "Si": 51.2}, "how_its_cells_were_made": "Learned potentials (NEPs) cooled 6 melts of about 98 atoms (starting temperature 3600 to 4400 K) at 25 to 430 K/ps, at the stated density. Of several coolings of each, the amorphous one of lowest energy was annealed by the learned potential PET-MAD. The amorphous ones were 4 from NEP89 and 2 from the NEP fitted to PBEsol. VASP, in r²SCAN+rVV10 without spin, then relaxed each glass's atoms at 0 K. Springs hindered gas molecules from forming while it was hot. The density is an input. So fast a quench leaves far more dangling bonds than a real film has, and the composition may really crystallise or unmix.", "cell": "Number 1 of 6. One cell's values scatter about the glass's.", "atoms_in_the_cell": {"N": 48, "Si": 50}, "structure": {"method": "A learned potential's quench, last relaxed in r²SCAN+rVV10 by our DFT code.", "cubic_cell_side_angstrom": 10.361, "positions_angstrom": {"N": [[0.25, 7.98, 5.83], [4.3, 0.19, 5.32], [7.1, 2.74, 8.18], [0.66, 9.38, 1.48], [2.34, 9.84, 3.52], [0.78, 3.35, 5.53], [1.1, 0.47, 9.49], [9.92, 0.79, 5.2], [3.18, 3.69, 6.42], [1.96, 8.17, 9.78], [9.94, 5.47, 4.45], [7.66, 0.25, 8.42], [6.23, 6.9, 2.92], [8.3, 3.26, 5.25], [6.47, 9.83, 3.72], [4.38, 7.29, 8.51], [1.46, 4.22, 2.68], [9.86, 1.98, 7.64], [8.38, 7.65, 7.58], [8.78, 7.96, 2.77], [9.25, 5.76, 9.46], [0.42, 6.71, 1.12], [6.15, 2.32, 3.62], [4.2, 3.76, 1.93], [3.36, 7.49, 1.9], [2.08, 5.96, 5.38], [6.61, 5.61, 8.43], [2.05, 1.16, 6.74], [10.27, 9.63, 7.5], [4.42, 0.68, 2.4], [9.2, 5.06, 7.13], [6.66, 1.08, 6.05], [4.36, 9.6, 10.2], [2.78, 5.48, 0.07], [4.62, 1.39, 7.96], [6.75, 8.18, 9.58], [4.76, 5.5, 5.04], [2.84, 2.17, 4.07], [1.16, 7.53, 3.44], [4.83, 3.75, 9.53], [7.38, 6.15, 5.36], [2.27, 2.88, 9.48], [8.29, 9.01, 5.3], [1.96, 1.64, 1.6], [5.35, 6.12, 0.49], [5.93, 8.55, 6.31], [9.47, 8.58, 9.79], [3.35, 9.25, 7.51]], "Si": [[3.59, 0.43, 6.9], [4.38, 7.97, 6.92], [9.7, 2.3, 5.98], [5.97, 9.15, 0.46], [0.68, 6.73, 4.81], [6.11, 0.82, 2.72], [5.77, 6.79, 9.33], [9.2, 7.0, 0.2], [1.21, 0.31, 2.48], [6.2, 5.63, 4.1], [5.94, 4.04, 8.24], [0.67, 9.31, 10.15], [2.74, 8.15, 3.38], [3.46, 8.67, 9.12], [9.13, 2.13, 0.58], [4.49, 0.79, 0.66], [3.92, 2.3, 9.38], [0.28, 5.47, 8.18], [5.91, 3.73, 2.59], [8.06, 8.98, 8.81], [2.69, 2.99, 2.52], [1.52, 4.42, 9.82], [2.21, 6.97, 0.65], [0.0, 7.84, 7.53], [8.68, 5.05, 5.53], [8.75, 2.87, 3.39], [6.93, 0.88, 0.7], [1.12, 1.96, 0.09], [8.52, 1.85, 8.77], [7.82, 6.62, 2.09], [8.21, 5.95, 8.18], [0.07, 8.0, 2.3], [4.85, 4.13, 6.16], [8.24, 4.2, 1.64], [2.28, 2.46, 5.64], [6.37, 1.23, 7.73], [1.78, 4.72, 6.5], [0.3, 4.73, 1.36], [6.51, 2.61, 5.25], [9.82, 9.55, 5.83], [7.45, 7.75, 6.07], [0.72, 0.73, 7.84], [4.29, 4.76, 0.46], [5.97, 10.02, 5.34], [3.54, 0.6, 3.85], [9.56, 0.79, 3.42], [5.12, 7.38, 1.69], [8.12, 9.33, 3.61], [3.58, 6.77, 5.17], [0.3, 3.99, 3.9]]}}, "density": {"method": "It's an input.", "g_per_cm3": 3.1}, "pressure": {"method": "The static pressure at that density, in r²SCAN+rVV10 by our DFT code.", "known_error": "It was within 1.5 GPa of VASP's in 19 films. It depends on the quench, and isn't a prediction of a deposited film's stress.", "gpa": 5.8}, "thermal_conductivity": {"method": "Calculated by the harmonic theory of Allen and Feldman, in r²SCAN+rVV10 without spin, by our plane-wave PAW DFT code. That relaxed the cell's atoms again at its volume, to 0.003 eV/Å, and found its force constants by perturbation theory, at 500 eV and the k-point (¼, ¼, ¼). They were interpolated to 4×4×4 wavevectors, with the long-ranged forces of the Born charges. A mode's diffusivity sums its couplings to the others by the heat flux, and we gave that sum's delta function a Gaussian's standard deviation of 1.7 meV, which is four spacings of the lower half of the modes. The modes have Bose–Einstein statistics, and the structure is frozen at every temperature. Anharmonicity, the long free paths of sound waves, any electrons' heat and a film's interfaces are left out.", "known_error": "It failed its check, and can read far too low. For 17 films of silicon nitride, silicon and carbon at room temperature, it gave a median 0.7 of the measured value, and 0.4 to 1.0 for eight in ten. It told them apart no better than one constant does. Hydrogenated silicon came out at a third of the measured value, and a bulk diamond-like carbon at under a tenth. Three carbon films read 0.8 to 1.5 at room temperature, and 0.4 to 0.9 at 100 K.", "cautions": ["Some of these results are doubtful; see the notes after them."], "at_300_k_w_per_m_k": 1.32, "along_x_y_and_z_at_300_k_w_per_m_k": [1.33, 1.34, 1.28], "by_temperature_w_per_m_k": {"100 K": 0.52, "150 K": 0.826, "200 K": 1.05, "250 K": 1.2, "300 K": 1.32, "400 K": 1.46, "500 K": 1.55, "600 K": 1.6}, "notes_on_the_results": {"cautions": ["In this cell, halving or doubling the Gaussian changes the value at 100 K by 20%."]}}, "dielectric_response": {"method": "Perturbation theory in r²SCAN+rVV10 by our DFT code, on a shifted 2×2×2 mesh, with the ions' part from the harmonic modes at Γ. One soft mode can dominate that part in a cell.", "known_error": "These weren't checked against measurements, and defect levels in a quenched cell's gap can inflate them. In 16 cells the electronic constant was a median 7% above that of a method in VASP, and the static one 11%.", "electronic_dielectric_constant": 6.73, "static_dielectric_constant": 12.1, "mean_born_charges_e": {"N": -2.86, "Si": 2.75}}, "run_times": ["r²SCAN+rVV10 relaxation, perturbation theory with a field and Allen–Feldman sums in our DFT code (98 atoms): 621 s on 16 vCPUs (AMD EPYC)."]}